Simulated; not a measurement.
{"fragment": "(CH3)2NNH2", "formula": "C2H8N2", "covered_by": "acac*, 3 in the cell, or 1.9 a nm²", "abbreviations": {"acac": "acetylacetonate, C5H7O2"}, "face": "Rh(111)", "about": "Part of a network of reactions for the thermal atomic layer deposition of Rh on itself. The slab was cut from the crystal at rev-vdW-DF2's lattice (a = 3.811 Å), and is 6.6 Å thick, with its lowest 50% of atoms held. In rev-vdW-DF2's tests of this slab with Cl, CO and an adatom, a finer k-mesh than the energies' moved an energy of adsorption by up to 0.01 eV (0.6%), a wider cell (where the site was the same) by 0.04 eV (2.1%), and more held layers by 0.06 eV (3.0%), where the percentages are of those energies' mean size. The clean slab has no moment in rev-vdW-DF2, but r²SCAN+rVV10 has a magnetic state that is 3 meV an atom lower, which isn't used.", "method": "Plane-wave PAW DFT in our DFT code. rev-vdW-DF2 made the structures and vibrations, from starts that learned potentials proposed, and r²SCAN+rVV10, optB88-vdW and RPBE are single points on those structures. optB88-vdW is close kin to rev-vdW-DF2, so their agreement shows little. RPBE has no dispersion, so it binds large fragments too weakly, to the slab and to each other. A star marks what is adsorbed. Energies are electronic, with no zero-point energy unless they say so. PET-MAD ran with D3 dispersion. The slab is Rh100, with its lowest 50 atoms held, in a cell of 1.57 nm² by 25 Å, with a dipole correction. Its k-mesh is 2×2 shifted for structures and 3×3 for energies, which are extrapolated from a Gaussian smearing of 0.2 eV. Each energy had a search for lower electronic states. rev-vdW-DF2's also tested for a magnet, and the other methods have spin only where it found one. In a bond or a structure the slab's atoms are marked (s) and the layer's (l), and z is from the slab's highest atom under the layer alone. Atoms count as bonded within 1.22 times the sum of their covalent radii plus 0.1 Å, and hollows of different stacking aren't told apart. Wavenumbers are with the slab held still, so by the reduced mass the stretch of a bond to one of its atoms is too low, by up to about half where that atom is much the lighter. The layer is held still too, so the stretch of a heavy atom's bond to one of its light atoms can be several times too low. The layer's copies are spectators, and whatever the equation names is added to them. Every structure has that same count, which stay whole on the slab but are arranged anew, and its energy is taken against the layer alone, as its own search arranged it, which needn't be the lowest way. What is added can squeeze the spectators into the rest of a small cell, which can cost more than on a wide face at this coverage. Only a metal atom that is added, bare or in a complex, may bond to spectators, and not if one of its ligands is their like. Any other bond to one counts as another species, and so as another step. Whether such a layer would form, or last at a process's temperature, isn't tested here.", "the_layer_alone_in_rev-vdW-DF2": {"copies_by_their_bonds": {"C to 1 Rh (×3); O to 1 Rh; O to 2 Rh": 3}}, "known_errors": ["Against 9 binding energies of H, O and small molecules on Ru, Rh and Ir, derived from measurements, the mean absolute error was 0.33 eV (29% of the mean size) in rev-vdW-DF2, 0.49 (43%) in r²SCAN+rVV10, 0.33 (29%) in optB88-vdW and 0.29 (25%) in RPBE. In rev-vdW-DF2, all of them were too strong. RPBE's error is mostly that of NH₃ and two alkanes, which it binds too weakly or not at all. In rev-vdW-DF2, 7 differences between them of over 0.2 eV (0.61 on average) were 25% off, and 100% had the right sign. So rev-vdW-DF2 missed our pass mark (0.2 eV and 25%, with differences under 50% off and 85% right in sign). Trends between faces are barely tested. No measured case had a halogen, a precursor or a large ligand, or was on Mo or a compound.", "That check is of clean faces. Among spectators only two values were checked, water's binding among O on Ru and CO's barrier to burning among O on Rh (with 0.44 of a layer, against the measured 0.5), and the mean absolute error was 0.18 eV (20% of the mean size) in rev-vdW-DF2, 0.33 (37%) in r²SCAN+rVV10, 0.18 (21%) in optB88-vdW and 0.27 (30%) in RPBE. These are too few for a pass.", "A lower arrangement may exist. A fragment that is no step's reactant has seldom had such a start.", "Of 161 random states and tops on covered faces, a search twice as long from another seed found one lower by over 0.1 eV for 29 (18%), by 1.12 eV at most, and only a higher one for 25. It found one for 1 of the 2 that had none.", "In 14 random cases with no spin in the narrower cells, VASP's r²SCAN+rVV10 gave the saddles' heights over their two ends within 0.008 eV of this program's on average (1.0% of their mean size), and 0.04 eV at worst."], "search": "The learned potential PET-MAD relaxed 73 starts, and then 32 changes to the lowest. Another learned potential relaxed the lowest again. DFT relaxed 5 of the proposed structures. The given state is from one that was taken from the path of a step.", "reaction": "(CH3)2NNH2(g) → (CH3)2NNH2*", "its_energy_eV": {"covered": {"rev-vdW-DF2": -1.78, "r²SCAN+rVV10": -2.03, "optB88-vdW": -1.85, "RPBE": -0.1, "range": "1.93 eV, 134% of their mean size (0.25 eV without RPBE)", "signs": "agree"}, "clean": {"rev-vdW-DF2": -1.7, "r²SCAN+rVV10": -1.99, "optB88-vdW": -1.72, "RPBE": -0.36}}, "rise_from_the_clean_face_eV": {"rev-vdW-DF2": -0.07, "r²SCAN+rVV10": -0.04, "optB88-vdW": -0.12, "RPBE": 0.26, "range": "0.38 eV, 310% of their mean size (0.08 eV without RPBE)", "signs": "differ, but only by RPBE's"}, "in_rev-vdW-DF2": {"bonded": "N to 1 Rh (×2)", "bonded_on_the_clean_face": "N to 1 Rh (×2)", "bonds_to_the_slab_Å": {"N5–Rh(s)": [2.22], "N10–Rh(s)": [2.12]}, "own_bonds_Å": {"C1–N5": 1.48, "N5–C6": 1.48, "N5–N10": 1.48}, "bader_charge_e": 0.34, "bader_charges_e": {"C1": 0.27, "N5": -0.63, "C6": 0.27, "N10": -0.69}, "work_function_eV": {"the_layer_alone": 4.37, "with_it": 3.88}, "wavenumbers_cm-1": "90 121 165 207 217 295 305 369 430 448 534 639 750 905 977 1074 1086 1108 1165 1192 1300 1373 1396 1398 1417 1433 1435 1553 2862 2898 2925 3011 3029 3052 3067 3334", "to_the_nearest_spectators_Å": ["H12–O(l) 1.78", "H7–O(l) 2.38", "H8–O(l) 2.65"], "structure_Å": "C1 0.00 0.00 2.71; H2 0.44 0.84 2.15; H3 0.70 -0.85 2.69; H4 -0.20 0.31 3.75; N5 -1.26 -0.43 2.06; C6 -1.90 -1.48 2.89; H7 -2.85 -1.78 2.44; H8 -1.23 -2.34 2.90; H9 -2.06 -1.10 3.92; N10 -2.15 0.75 1.94; H11 -1.81 1.50 2.55; H12 -3.12 0.48 2.21; Rh(s) -1.03 -1.04 -0.05; Rh(s) -2.32 1.27 -0.12; O(l) -4.75 0.10 1.61; O(l) -3.87 -3.75 1.57; O(l) 0.95 -3.49 1.91"}, "notes": ["Some of the clean face's values are from a cell of another width."], "run_times": ["a search for a fragment's layers with the learned potential PET-MAD (226 atoms): 5,466 s on 16 vCPUs (AMD EPYC).", "anneals by molecular dynamics, and relaxations with a learned potential, and not DFT (142 atoms): 129 s on one shared H100.", "relaxations with a learned potential, and not DFT, 2 runs (142 to 154 atoms): 2 s each on one shared H100.", "rev-vdW-DF2 relaxation of a slab in our DFT code, 9 runs (142 to 154 atoms): 110 to 708 s each on 16 vCPUs (AMD EPYC, Intel Xeon).", "a run of our DFT code that needed more memory (142 atoms): 953 s on 16 vCPUs (AMD EPYC).", "rev-vdW-DF2 single point on a slab in our DFT code, with a search for lower electronic states (142 atoms): 484 s on 32 vCPUs (AMD EPYC).", "a search for a fragment's poses with the learned potential PET-MAD (112 atoms): 608 s on 16 vCPUs (AMD EPYC).", "a search for a fragment's poses among spectators with the learned potential PET-MAD (154 atoms): 493 s on 16 vCPUs (Intel Xeon).", "rev-vdW-DF2 single point on a slab in our DFT code, with a search for lower electronic states, 3 runs (142 to 154 atoms): 87 to 1,963 s each on 16 vCPUs (AMD EPYC, Intel Xeon).", "r²SCAN+rVV10 single point on a slab in our DFT code, with a search for lower electronic states, 2 runs (142 to 154 atoms): 465 to 516 s each on 16 vCPUs (AMD EPYC).", "optB88-vdW single point on a slab in our DFT code, with a search for lower electronic states, 2 runs (142 to 154 atoms): 153 to 178 s each on 16 vCPUs (AMD EPYC).", "RPBE single point on a slab in our DFT code, with a search for lower electronic states, 2 runs (142 to 154 atoms): 118 to 143 s each on 16 vCPUs (AMD EPYC).", "rev-vdW-DF2 force constants of an adsorbate by finite differences in our DFT code, 2 runs (154 atoms): 2,048 to 2,841 s each on 16 vCPUs (AMD EPYC, Intel Xeon)."]}